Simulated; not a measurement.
{"defect": "a vacancy of O", "passivant": "2 H", "place": "1.5 Å into the amorphous Al₂O₃ from interface 1, monolayer MoS₂ under amorphous Al₂O₃", "stack": "amorphous Al₂O₃ on monolayer MoS₂", "series": ["the passivants of one O vacancy (at O134, a vacancy of O) in a stack of amorphous Al₂O₃ on monolayer MoS₂, by the passivant"], "model": "The clean cell has 210 atoms and is 12.7 × 11.0 Å in the plane. It repeats 6 Å of monolayer MoS₂ and 13 Å of amorphous Al₂O₃, with no vacuum. The periodic stack alternates unstrained monolayer MoS₂ with amorphous Al₂O₃, whose outermost O atoms are 11 Å apart, across van der Waals gaps. The oxide's faces have 2.9 hydroxyl groups per nm². The oxide was melted and quenched alone, between flat walls, on the learned potential NEP89, and then annealed on the learned potential PET-MAD, while a restraint kept the film from polarising along the normal. This one was chosen from 8 that r²SCAN+rVV10 relaxed, by their energies, gaps, built-in fields and odd coordinations. r²SCAN+rVV10 aged it by keeping whichever of 168 local disturbances lowered it, and relaxed its atoms and its period. It is one model of many possible local structures. The disorder of so small a cell leaves a built-in field of about 0.4 V/nm in the film, in HSE06, which shifts its levels with depth.", "method": "Plane-wave PAW DFT in our DFT code, with waves that fade out about a cutoff of 510 eV and end at 561, the one k-point (¼, ¼, ¼) and 0.01 eV of Gaussian smearing. The meta-GGA r²SCAN and the screened hybrid HSE06 each relaxed all the atoms, at a fixed lattice. In this stack r²SCAN has rVV10 and HSE06 has D3(BJ), and the others have no dispersion. In the model that corrects for periodic images, the sheet has its bulk crystal's permittivities over one layer's spacing, and a further 0.6 Å of vacuum, with smoothed edges, parts it from the insulator on each side. That width was fitted to the far atoms' potentials in 58 charged states of such stacks with glasses, and in five with h-BN. The learned potential PET-MAD, which knows no charge, relaxed 54 starts of the bare defect and 110 with the passivant, and proposed their forms. Rough neutral single points, and then the relaxed states' orbitals, suggested which charges could be stable with the Fermi level between about -0.7 and 3.7 eV on HSE06's scale below. No charge past ±4 was tried, nor past ±2 in a cell that differs from the clean one only by an O atom or an added H. r²SCAN relaxed the likeliest forms, and any that were built by rule, with the charge +2, +1 or 0 when bare and +4, +2, +1 or 0 with the passivant. In each charge that the bare defect or the passivated one held, it also relaxed any new form among the lowest two that another learned potential found from those forms and 32 or more distortions. For the bare and the passivated defect that search had two rounds, whose starts and forms are counted together, repeats included. The second had more and other distortions, and handed up to twice as many forms to r²SCAN. At the last, the search also started from lower forms that another search, or a reaction's path, had reached with the same atoms. HSE06 relaxed the lowest of them, and further starts. Each charge's lowest state was then solved again with a free spin and a search for lower electronic states. A charge counts only if it stays at the defect, and its periodic images are removed by this study's own solution of Komsa and Pasquarello's model for layered dielectrics. The single points are only of the charges that HSE06 holds. So small a cell can't show a shallow level. A layer's band edges are calculated apart, in the same functional on a k-mesh, and lined up by the potential at its inner atoms. They are the bulk material's, and lack a thin layer's confinement, though a monolayer's are those of the lone sheet. A crystal's have r²SCAN's shift from spin–orbit coupling, which nothing else has, and a glass's lie in the tails of its bands. No energy has vibrations or temperature.", "known_errors": "Against 10 measured activation energies of H₂'s reaction with dangling bonds and of the H's loss, with zero-point terms, HSE06 was 0.35 eV off on average (16% of their size). That missed our marks, but beat predicting no change between like cases. The others' mean misses were: HISS 0.36 eV (17%), r²SCAN 0.39 eV (18%). At the Si and Ge of a channel, its barriers counted from H₂ in the gas were on average 0.33 eV too low (21%), and its energies to free an H atom 0.48 eV too high (18%). Some of the measured barriers count from H₂ dissolved in the oxide, which could move that first error by 0.1 eV (6%) either way. Those are all in Si, SiGe, SiC or SiO₂, and no other material's, passivant's or step's energy was checked. r²SCAN's anharmonic X–H stretches were on average 2.6% from 12 measured ones, some of them on free surfaces. That failed our check, as it did no better between like cases than predicting no change. Against 10 measured levels of dangling bonds at Si and SiC under SiO₂, HSE06 was 0.58 eV off on average (28% of the gap). That failed our check, as it did no better between like cases than predicting no change. On Si its +1/0 levels were on average 0.31 eV too low (28%), and its 0/−1 levels 0.13 eV too high (12%). On SiC those of a C adatom over a second-layer C, which may not be the measured centre, were 2.01 eV too high (62%). Against 46 measured levels of main-group defects in bulk crystals, placed in the middle of such stacks' channels, HSE06 gave a value for 43, and was 0.13 eV off on average (7% of the gap). That missed our marks, but beat predicting no change between like cases. Against 24 measured levels of transition metals placed likewise, HSE06 was 0.18 eV off on average (13% of the gap). That passed our check. Against 9 measured levels in insulators, which are less surely assigned, HSE06 gave a value for 7, and was 0.54 eV off on average (8% of the insulator's calculated gap), mostly too low. That missed our marks, but beat predicting no change between like cases. Against 36 measured valence offsets at insulators, HSE06 was 0.73 eV off on average (36% of their size), mostly too low. That missed our marks, but beat predicting no change between like cases. HSE06's isotropic hyperfine couplings were a median of 22% from 9 measured ones. That missed our marks, but beat predicting no change between like cases. This stack's HSE06 barrier for holes from MoS₂ into amorphous Al₂O₃, as a mean over its interfaces, is 2.48 eV (75%) under one laboratory's measurement, which was probably on sapphire. A 4×4 k-mesh moved r²SCAN's formation energies of seven defects by up to 0.03 eV (about 1%) in a stack on Si that is 12 Å wide, and a Si vacancy's by 0.18 eV (about 5%) in one of 11 Å. The search for forms had one round unless the method says two, and it can miss a lower one, above all in a glass. After one round, a harder search put some charge over 0.1 eV lower in r²SCAN in 18 of 70 random defects, by 0.55 eV on average (19% of those formation energies) and up to 1.3. After two, a third round did so in 8 of 50 others, by 0.47 eV on average (23% of those formation energies) and up to 1.0. A state with fewer than two unpaired electrons had our DFT code's light search for lower electronic states, and its standard one lowered none of 180 such states. In 139 defects, VASP's r²SCAN levels on the same structures differed by 0.02 eV on average (0.8% of the first layer's HSE06 gap). In 73 cases drawn at random, a wider search from another seed found a passivated form over 0.1 eV lower in r²SCAN for 21, by up to 3.44 eV (74% of its binding energy). In 69 cases, VASP's r²SCAN binding energy on the same structures differed by 0.03 eV on average (0.5%).", "notes": ["In HSE06's charge +4 the passivant has left the vacancy's neighbours, and bonds only to O136 and O152. That charge's energies and levels are those of the open vacancy with the passivant beside it.", "The lone interstitial: In HSE06's charge +1 it brings the new bonds Al65–O159 and O173–H211.", "At a level outside the gap of monolayer MoS₂, one of the two charges would in time give its carrier to those bands. It stays at the defect here, since this thin cell's gap is wider or its own atoms hold it.", "Bare: In HSE06's charge +2 the stack has rebonded well beyond the defect, and an atom over 5 Å away has moved by over 1 Å. Its energy and levels include that rearrangement.", "Bare: In HSE06's charge +2 the whole sheet has slid along the film, as only so small a cell allows. That is in its energy.", "Bare: No vacancy was annealed. An ionic glass can close up around an ionised one, so charge +2 may reach lower forms, which would raise its levels. In two bulk cells of amorphous IGZO, anneals gained 0.5 to 0.9 eV, though much of that may have been the glass's own ageing.", "Bare: The defect may have further levels in its own layer's wider gap, since a charge whose orbital lies in the bands of monolayer MoS₂ can't be kept on it here.", "With the passivant: In HSE06's charge +4 the stack has rebonded well beyond the defect, and an atom over 5 Å away has moved by over 1 Å. Its energy and levels include that rearrangement.", "With the passivant: In HSE06's charge +4 the whole sheet has slid along the film, as only so small a cell allows. That is in its energy.", "With the passivant: In HSE06's charge 0 one of the stack's own H atoms has left its bond (O146–H205) to form H₂, which makes another defect. Its energy and levels include that reaction.", "With the passivant: In HSE06 the far atoms' potential fits the model of charge +4 poorly, so its correction is less sure.", "With the passivant: The defect may have further levels in its own layer's wider gap, since a charge whose orbital lies in the bands of monolayer MoS₂ can't be kept on it here.", "Bare: In a separate study, in a cell of twice the area, charge +1 didn't stay at the defect or gave no result, so it may be bound only by the small cell.", "Bare: In HSE06's charge +2 the atoms that have moved or rebonded reach nearly or right across the cell, so that form may need its own periodic images. "], "conventions": "Edges, levels and orbitals count from each functional's own valence edge of monolayer MoS₂, where that layer comes nearest to the bare defect, though a lone interstitial inside that layer counts from the edge at its own place. A built-in field makes that edge vary with depth, which moves any energy that changes the charge. A binding energy is what it takes to remove the passivant, and a reaction energy is negative where passivation gives energy off. An energy at an edge or at mid-gap has the Fermi level there in monolayer MoS₂, and each defect in its lowest held charge. Atoms keep their numbers in the clean stack, added ones follow those, and z runs across the layers. Each near atom is at its periodic image nearest the defect, so a bond may cross the cell's edge. An IAO charge is an atom's charge in our DFT code's intrinsic atomic orbitals.", "band_edges_eV": {"HSE06": {"monolayer MoS₂": {"valence": 0.0, "conduction": 2.12}, "amorphous Al₂O₃": {"valence": -0.61, "conduction": 4.83}}, "HISS": {"monolayer MoS₂": {"valence": 0.0, "conduction": 2.14}, "amorphous Al₂O₃": {"valence": -1.13, "conduction": 5.38}}, "TASK": {"monolayer MoS₂": {"valence": 0.0, "conduction": 1.76}, "amorphous Al₂O₃": {"valence": -0.1, "conduction": 6.02}}, "r²SCAN": {"monolayer MoS₂": {"valence": 0.0, "conduction": 1.73}, "amorphous Al₂O₃": {"valence": -0.09, "conduction": 4.21}}}, "binding_energy_eV": {"against 2 free H atoms": {"with both in charge +2": {"HSE06": 4.7, "HISS": 4.52, "r²SCAN": 4.61}, "with both in charge 0": {"HSE06": 5.96, "HISS": 5.96, "r²SCAN": 6.18}, "at the valence edge": {"HSE06": 8.07, "HISS": 8.2, "r²SCAN": 7.31}, "at mid-gap": {"HSE06": 5.95, "HISS": 6.06, "r²SCAN": 5.58}, "at the conduction edge": {"HSE06": 4.7, "HISS": 4.52, "r²SCAN": 4.61}}, "against 2 separate atoms of interstitial H, as found at one place 6.5 Å into the amorphous Al₂O₃": {"at the valence edge, where HSE06 gives that the charge +1": {"r²SCAN": -0.36}, "at mid-gap, where HSE06 gives that the charge +1": {"r²SCAN": -0.36}, "at the conduction edge, where HSE06 gives that the charge +1": {"HSE06": 0.5, "r²SCAN": 0.4}}}, "reaction_energy_at_mid-gap_eV": {"exchanging atoms with H₂ molecules": {"HSE06": -1.41, "HISS": -1.54, "r²SCAN": -0.91}}, "effect on the gap of monolayer MoS₂": {"bare, it has the charge +2 across the gap, as a fixed charge or an ionised donor; with the passivant, it has a deep level in the gap, but in charge +4 the passivant has left the vacancy": ["HSE06", "HISS", "TASK", "r²SCAN"]}, "lowest_held_charges_as_the_Fermi_level_rises_through_that_gap": {"bare": {"HSE06": ["+2"], "HISS": ["+2"], "TASK": ["+2"], "r²SCAN": ["+2"]}, "passivated": {"HSE06": ["+4", "+2"], "HISS": ["+4", "+2"], "TASK": ["+4", "+2", "0"], "r²SCAN": ["+4", "+2"]}}, "charge_transition_levels_eV": {"bare": {"+2/+1, which are never the lowest together in HSE06": {"HSE06": 3.48, "HISS": 3.76, "TASK": 4.24, "r²SCAN": 3.16}, "+2/0": {"HSE06": 2.86, "HISS": 3.12, "TASK": 3.15, "r²SCAN": 2.55}, "+1/0, which are never the lowest together in HSE06": {"HSE06": 2.23, "HISS": 2.48, "TASK": 2.06, "r²SCAN": 1.94}}, "passivated": {"+4/+2": {"HSE06": 1.68, "HISS": 1.84, "TASK": 1.67, "r²SCAN": 1.35}, "+2/0": {"HSE06": 2.23, "HISS": 2.4, "TASK": 1.75, "r²SCAN": 1.77}}}, "agreement_of_the_functionals": {"spread_of_the_binding_energy_at_mid-gap": "0.48 eV, or 8% of HSE06's binding energy", "all_give_the_reaction_with_the_elements_one_sign": true}, "bare_at_mid-gap_in_HSE06": [{"charge": "+2", "net_spin_moment_mu_B": 0, "atoms": [{"atom": "Al82", "bonds_angstrom": {"O136": 1.697, "O154": 1.739, "O137": 1.815, "O124": 1.823}, "bond_angles_degrees": [93.6, 97.8, 98.9, 111.6, 118.7, 125.4], "iao_charge": 1.35, "iao_charge_in_the_clean_stack": 1.33}, {"atom": "Al90", "bonds_angstrom": {"O152": 1.706, "O115": 1.745, "O146": 1.827, "O144": 1.96}, "bond_angles_degrees": [92.1, 99.8, 103.9, 112.3, 118.1, 126.2], "iao_charge": 1.38, "iao_charge_in_the_clean_stack": 1.35}, {"atom": "Al88", "bonds_angstrom": {"O140": 1.756, "O127": 1.781, "O167": 1.822, "O124": 1.823}, "bond_angles_degrees": [85.1, 96.6, 103.4, 104.5, 123.6, 147.0], "iao_charge": 1.39, "iao_charge_in_the_clean_stack": 1.33}, {"atom": "Al50", "bonds_angstrom": {"O172": 1.75, "O186": 1.755, "O196": 1.806, "O155": 1.819}, "bond_angles_degrees": [87.7, 100.3, 102.9, 105.6, 116.5, 133.3], "iao_charge": 1.35, "iao_charge_in_the_clean_stack": 1.32}, {"atom": "O120", "bonds_angstrom": {"Al73": 1.744, "Al83": 1.756, "Al80": 2.284}, "bond_angles_degrees": [106.8, 113.0, 125.3], "iao_charge": -0.88, "iao_charge_in_the_clean_stack": -0.86}, {"atom": "Al73", "bonds_angstrom": {"O139": 1.74, "O120": 1.744, "O111": 1.794, "O177": 1.798}, "bond_angles_degrees": [92.3, 99.3, 102.5, 107.8, 119.0, 132.8], "iao_charge": 1.32, "iao_charge_in_the_clean_stack": 1.29}, {"atom": "O144", "bonds_angstrom": {"Al70": 1.831, "Al83": 1.845, "Al90": 1.96}, "bond_angles_degrees": [104.6, 118.5, 136.7], "iao_charge": -0.88, "iao_charge_in_the_clean_stack": -0.91}, {"atom": "O190", "bonds_angstrom": {"Al103": 1.781, "Al97": 1.807, "Al80": 1.914}, "bond_angles_degrees": [93.1, 120.6, 143.6], "iao_charge": -0.9, "iao_charge_in_the_clean_stack": -0.88}], "distances_across_the_defect_angstrom": {"Al82–Al88": 3.23, "Al90–Al88": 4.6, "Al82–Al90": 4.98}, "new_bonds_angstrom": {"Al49–O129": 2.12, "Al58–O141": 2.05, "Al82–O137": 1.81, "Al90–O144": 1.96, "Al99–O135": 1.95}, "broken_bonds_angstrom": {"Al50–O120": 2.59, "Al73–O144": 3.42, "Al73–O190": 2.57, "Al108–O135": 2.5}, "largest_move_of_a_host_atom_angstrom": {"within 5 Å": 1.69, "beyond": 1.7}, "included_correction_for_periodic_images_eV": 0.39}], "passivated_in_HSE06": [{"charge": "+4", "net_spin_moment_mu_B": 0, "atoms": [{"atom": "H211", "bonds_angstrom": {"O136": 0.972}, "iao_charge": 0.39}, {"atom": "H212", "bonds_angstrom": {"O152": 0.976}}, {"atom": "Al82", "bonds_angstrom": {"O154": 1.708, "O137": 1.776, "O124": 1.783, "O136": 1.791}, "bond_angles_degrees": [91.1, 98.5, 104.4, 115.5, 117.3, 121.4], "iao_charge": 1.39, "iao_charge_in_the_clean_stack": 1.33}, {"atom": "Al90", "bonds_angstrom": {"O115": 1.712, "O146": 1.793, "O152": 1.806, "O144": 1.846}, "bond_angles_degrees": [98.4, 105.0, 110.2, 110.3, 113.0, 118.5], "iao_charge": 1.41, "iao_charge_in_the_clean_stack": 1.35}, {"atom": "Al88", "bonds_angstrom": {"O127": 1.715, "O140": 1.768, "O167": 1.847, "O124": 1.85}, "bond_angles_degrees": [98.6, 100.3, 102.5, 104.8, 117.4, 134.6], "iao_charge": 1.37, "iao_charge_in_the_clean_stack": 1.33}, {"atom": "Al50", "bonds_angstrom": {"O186": 1.747, "O172": 1.748, "O196": 1.814, "O155": 1.826}, "bond_angles_degrees": [87.7, 101.1, 104.5, 105.2, 115.5, 133.6], "iao_charge": 1.35, "iao_charge_in_the_clean_stack": 1.32}, {"atom": "O120", "bonds_angstrom": {"Al73": 1.742, "Al83": 1.742}, "bond_angles_degrees": [115.6], "iao_charge": -0.88, "iao_charge_in_the_clean_stack": -0.86}, {"atom": "Al52", "bonds_angstrom": {"O159": 1.775, "O193": 1.806, "O167": 1.813, "O163": 1.855}, "bond_angles_degrees": [101.2, 101.9, 107.2, 109.1, 113.2, 124.6], "iao_charge": 1.37, "iao_charge_in_the_clean_stack": 1.33}], "distances_across_the_defect_angstrom": {"Al82–Al88": 3.15, "Al90–Al88": 4.69, "Al82–Al90": 5.02}, "new_bonds_angstrom": {"Al49–O129": 1.96, "Al58–O141": 2.02, "Al75–O133": 2.01, "Al82–O137": 1.78, "Al90–O144": 1.85, "Al99–O135": 1.95, "O136–H211": 0.97, "O152–H212": 0.98}, "broken_bonds_angstrom": {"Al50–O120": 2.63, "Al52–O127": 2.95, "Al73–O144": 3.44, "Al73–O190": 2.68, "Al87–O129": 2.65, "Al100–O112": 2.57, "Al108–O135": 2.58}, "largest_move_of_a_host_atom_angstrom": {"within 5 Å": 1.73, "beyond": 1.74}, "included_correction_for_periodic_images_eV": 1.64, "near_atoms_angstrom": {"Al90": [-1.05, 0.91, 1.23], "O146": [-1.88, -0.32, 0.21], "O152": [0.06, 1.97, 0.29], "H205": [-1.84, -0.44, -0.75], "H212": [-0.13, 2.04, -0.67], "O115": [-0.17, 0.0, 2.39], "O127": [2.82, 1.24, 0.07], "S46": [-0.43, 1.91, -2.93], "Al88": [3.5, -0.15, 0.82], "O140": [2.7, -0.08, 2.4], "O144": [-2.55, 1.66, 2.01], "O154": [1.28, -2.55, 2.36], "H211": [0.58, -3.55, -1.02], "Al82": [2.11, -2.98, 0.93], "O124": [3.5, -1.96, 0.45], "O136": [1.14, -3.86, -0.29], "O202": [-4.54, -0.17, 1.02], "Al83": [-1.95, 2.68, 3.47], "Al70": [-4.33, 1.42, 1.78], "O167": [5.28, 0.35, 0.75], "O137": [2.85, -4.49, 1.49], "O193": [4.69, 3.41, 0.02], "Al52": [5.46, 2.13, 1.02], "O126": [-3.31, 4.71, 1.54], "O159": [4.82, 2.29, 2.67], "O163": [-5.43, 2.58, 0.9], "O120": [-3.32, 3.55, 4.09], "Al97": [-4.96, 4.36, 1.1], "Al73": [-4.71, 2.59, 4.51], "O196": [-1.54, 5.37, 5.66], "O155": [-4.34, -5.15, 5.1], "Al50": [-3.21, 5.02, 6.28], "O172": [-3.35, 3.61, 7.3], "O186": [-3.46, -4.62, 7.36]}}, {"charge": "+2", "net_spin_moment_mu_B": 0, "atoms": [{"atom": "H211", "bonds_angstrom": {"Al90": 1.622}, "iao_charge": -0.27}, {"atom": "H212", "bonds_angstrom": {"O152": 0.967}, "iao_charge": 0.4}, {"atom": "Al82", "bonds_angstrom": {"O136": 1.704, "O154": 1.74, "O124": 1.821, "O137": 1.874}, "bond_angles_degrees": [90.1, 94.4, 96.9, 112.7, 117.7, 128.1], "iao_charge": 1.32, "iao_charge_in_the_clean_stack": 1.33}, {"atom": "Al90", "bonds_angstrom": {"H211": 1.622, "O115": 1.698, "O146": 1.82, "O152": 1.838}, "bond_angles_degrees": [103.8, 104.7, 111.1, 111.7, 111.9, 113.8], "iao_charge": 1.22, "iao_charge_in_the_clean_stack": 1.35}, {"atom": "Al88", "bonds_angstrom": {"O140": 1.754, "O127": 1.788, "O124": 1.813, "O167": 1.82}, "bond_angles_degrees": [84.5, 97.4, 104.8, 105.0, 119.6, 146.7], "iao_charge": 1.37, "iao_charge_in_the_clean_stack": 1.33}, {"atom": "Al108", "bonds_angstrom": {"O178": 1.731, "O183": 1.768, "O184": 1.802, "O116": 1.905, "O137": 1.92}, "iao_charge": 1.3, "iao_charge_in_the_clean_stack": 1.26}, {"atom": "O135", "bonds_angstrom": {"Al87": 1.802, "Al61": 1.812, "Al99": 1.98}, "bond_angles_degrees": [98.1, 103.6, 140.4], "iao_charge": -0.9, "iao_charge_in_the_clean_stack": -0.92}], "distances_across_the_defect_angstrom": {"Al82–Al88": 3.17, "Al90–Al88": 3.61, "Al82–Al90": 3.65}, "new_bonds_angstrom": {"Al82–O137": 1.87, "Al90–H211": 1.62, "Al99–O135": 1.98, "O152–H212": 0.97}, "broken_bonds_angstrom": {"Al108–O135": 2.49}, "largest_move_of_a_host_atom_angstrom": {"within 5 Å": 0.66, "beyond": 0.5}, "included_correction_for_periodic_images_eV": 0.51}, {"charge": "0", "net_spin_moment_mu_B": 0, "atoms": [{"atom": "H211", "bonds_angstrom": {"Al82": 1.678, "Al90": 1.864}, "bond_angles_degrees": [138.7], "iao_charge": -0.27}, {"atom": "H212", "bonds_angstrom": {"H205": 0.751}, "iao_charge": -0.02}, {"atom": "Al82", "bonds_angstrom": {"H211": 1.678, "O136": 1.698, "O154": 1.764, "O124": 1.829}, "bond_angles_degrees": [98.2, 103.5, 103.8, 112.8, 114.3, 121.8], "iao_charge": 1.22, "iao_charge_in_the_clean_stack": 1.33}, {"atom": "Al90", "bonds_angstrom": {"O146": 1.704, "O152": 1.708, "O115": 1.746, "H211": 1.864}, "bond_angles_degrees": [97.6, 98.1, 106.2, 108.4, 115.0, 126.2], "iao_charge": 1.29, "iao_charge_in_the_clean_stack": 1.35}, {"atom": "Al88", "bonds_angstrom": {"O140": 1.751, "O127": 1.776, "O167": 1.8, "O124": 1.805}, "bond_angles_degrees": [85.1, 98.5, 103.5, 107.4, 118.9, 144.5], "iao_charge": 1.37, "iao_charge_in_the_clean_stack": 1.33}, {"atom": "O146", "bonds_angstrom": {"Al90": 1.704, "Al85": 1.715}, "bond_angles_degrees": [132.7], "iao_charge": -0.97, "iao_charge_in_the_clean_stack": -0.78}, {"atom": "H205", "bonds_angstrom": {"H212": 0.751}, "iao_charge": 0.05, "iao_charge_in_the_clean_stack": 0.39}], "distances_across_the_defect_angstrom": {"Al82–Al88": 3.01, "Al82–Al90": 3.31, "Al90–Al88": 3.89}, "new_bonds_angstrom": {"Al82–H211": 1.68, "Al90–H211": 1.86, "H205–H212": 0.75}, "broken_bonds_angstrom": {"O146–H205": 2.3}, "largest_move_of_a_host_atom_angstrom": {"within 5 Å": 2.32, "beyond": 0.18}, "included_correction_for_periodic_images_eV": -0.01}], "hydrogen's_vibrations_in_r²SCAN": {"charge": "+4", "stretches_with_only_that_bond's_atoms_moving_per_cm": [{"bond": "O152–H212", "length_angstrom": 0.98, "with_H": {"harmonic": 3432, "anharmonic_fundamental": 3152}, "with_D": {"harmonic": 2499, "anharmonic_fundamental": 2351}}], "harmonic_modes_of_its_H_with_all_other_atoms_held_per_cm": [478, 485, 942, 1082, 3335, 3393], "their_zero_point_energy_eV": {"H": 0.602, "D": 0.426}}, "higher_forms_with_the_passivant": {"charge +4": {"HSE06": [{"eV_higher": 0.08, "net_spin_moment_mu_B": 0, "new_bonds_angstrom": {"Al49–O129": 1.92, "Al58–O141": 2.01, "Al75–O133": 2.01, "Al82–O137": 1.78, "Al90–O144": 1.85, "Al99–O135": 1.94, "O136–H211": 0.97, "O152–H212": 0.97}, "broken_bonds_angstrom": {"Al50–O120": 2.63, "Al52–O127": 3.07, "Al73–O144": 3.44, "Al73–O190": 2.71, "Al87–O129": 2.77, "Al100–O112": 2.58, "Al108–O135": 2.61}}], "r²SCAN": [{"eV_higher": 0.07, "net_spin_moment_mu_B": 0, "new_bonds_angstrom": {"Al49–O129": 1.92, "Al58–O141": 2.01, "Al82–O137": 1.79, "Al90–O144": 1.85, "Al99–O135": 1.94, "O136–H211": 0.98, "O152–H212": 0.98}, "broken_bonds_angstrom": {"Al50–O120": 2.65, "Al52–O127": 3.07, "Al73–O144": 3.45, "Al73–O190": 2.75, "Al87–O129": 2.81, "Al100–O112": 2.59, "Al102–O137": 2.56, "Al108–O135": 2.61}}, {"eV_higher": 1.52, "net_spin_moment_mu_B": 0, "new_bonds_angstrom": {"Al49–O129": 1.93, "Al58–O141": 2.0, "Al60–O147": 2.02, "Al75–O133": 2.01, "Al82–O137": 1.79, "Al90–O144": 1.9, "Al99–O135": 1.83, "O140–H211": 0.99, "O154–H212": 0.97}, "broken_bonds_angstrom": {"Al50–O120": 2.54, "Al52–O127": 2.87, "Al73–O144": 3.43, "Al73–O190": 2.76, "Al87–O129": 2.87, "Al93–O148": 2.67, "Al99–O154": 2.6, "Al100–O112": 2.73, "Al102–O137": 2.66, "Al105–O137": 2.3, "Al108–O135": 2.7}}, {"eV_higher": 1.62, "net_spin_moment_mu_B": 0, "new_bonds_angstrom": {"Al49–O129": 1.99, "Al58–O141": 2.02, "Al82–O137": 1.8, "Al90–O144": 1.85, "Al99–O135": 1.95, "O124–H212": 0.99, "O152–H211": 0.98}, "broken_bonds_angstrom": {"Al50–O120": 2.64, "Al52–O127": 2.99, "Al73–O144": 3.45, "Al73–O190": 2.75, "Al87–O129": 2.67, "Al99–O137": 2.64, "Al100–O112": 2.57, "Al108–O135": 2.57}}, {"eV_higher": 2.55, "net_spin_moment_mu_B": 0, "new_bonds_angstrom": {"Al49–O129": 1.99, "Al58–O141": 2.01, "Al75–O133": 2.0, "Al82–O137": 1.79, "Al90–O144": 1.91, "Al99–O135": 1.92, "O124–H211": 1.0, "O140–H212": 0.99}, "broken_bonds_angstrom": {"Al50–O120": 2.65, "Al52–O127": 2.96, "Al73–O144": 3.45, "Al73–O190": 2.77, "Al87–O129": 2.76, "Al93–O148": 2.75, "Al99–O137": 2.67, "Al100–O112": 2.66, "Al108–O135": 2.58}}]}, "charge +2": {"HSE06": [{"eV_higher": 0.14, "net_spin_moment_mu_B": 0, "new_bonds_angstrom": {"Al58–O141": 2.05, "Al75–O133": 2.02, "Al76–O135": 1.84, "Al82–O137": 2.05, "Al82–H212": 1.91, "Al90–H212": 1.72, "O140–H211": 0.99}, "broken_bonds_angstrom": {"Al56–O153": 2.58, "Al73–O190": 2.82, "Al76–O140": 2.81, "Al80–O120": 2.82, "Al80–O126": 3.32, "Al93–O148": 2.78, "Al99–O137": 2.49, "Al100–O112": 2.6, "Al108–O135": 3.03}}, {"eV_higher": 0.21, "net_spin_moment_mu_B": 0, "new_bonds_angstrom": {"Al58–O141": 2.05, "Al76–O135": 1.88, "Al82–O137": 1.99, "Al90–H212": 1.72, "O140–H211": 0.97}, "broken_bonds_angstrom": {"Al56–O153": 2.58, "Al73–O190": 2.82, "Al76–O140": 2.7, "Al80–O120": 2.81, "Al80–O126": 3.31, "Al93–O148": 2.8, "Al99–O137": 2.52, "Al100–O112": 2.59, "Al108–O135": 3.05}}], "r²SCAN": [{"eV_higher": 0.04, "net_spin_moment_mu_B": 0, "new_bonds_angstrom": {"Al58–O141": 2.05, "Al76–O135": 1.85, "Al82–O137": 2.06, "Al82–H212": 1.91, "Al90–H212": 1.72, "O140–H211": 1.0}, "broken_bonds_angstrom": {"Al56–O153": 2.62, "Al73–O190": 2.84, "Al76–O140": 2.8, "Al80–O120": 2.83, "Al80–O126": 3.34, "Al93–O148": 2.81, "Al99–O137": 2.49, "Al100–O112": 2.62, "Al108–O135": 3.03}}, {"eV_higher": 0.09, "net_spin_moment_mu_B": 0, "new_bonds_angstrom": {"Al58–O141": 2.04, "Al76–O135": 1.89, "Al82–O137": 2.0, "Al90–H212": 1.72, "O140–H211": 0.98}, "broken_bonds_angstrom": {"Al56–O153": 2.62, "Al73–O190": 2.84, "Al76–O140": 2.67, "Al80–O120": 2.82, "Al80–O126": 3.34, "Al93–O148": 2.82, "Al99–O137": 2.53, "Al100–O112": 2.61, "Al108–O135": 3.05}}, {"eV_higher": 0.36, "net_spin_moment_mu_B": 0, "new_bonds_angstrom": {"Al58–O141": 2.05, "Al60–O147": 2.25, "Al76–O135": 2.05, "Al82–H212": 1.73, "Al90–H212": 1.75, "O148–H211": 0.98}, "broken_bonds_angstrom": {"Al56–O153": 2.62, "Al73–O190": 2.79, "Al80–O120": 2.8, "Al80–O126": 3.31, "Al93–O148": 2.99, "Al100–O112": 2.64, "Al108–O135": 3.0}}, {"eV_higher": 0.6, "net_spin_moment_mu_B": 0, "new_bonds_angstrom": {"Al76–O135": 1.84, "Al82–H212": 1.72, "Al90–H212": 1.76, "O150–H211": 1.04}, "broken_bonds_angstrom": {"Al76–O140": 2.59, "Al76–O150": 2.73, "Al108–O135": 2.84}}, {"eV_higher": 0.84, "net_spin_moment_mu_B": 0, "new_bonds_angstrom": {"Al49–O129": 2.15, "Al82–O137": 1.86, "Al90–H212": 1.74, "Al99–O135": 1.96, "O140–H211": 0.98}, "broken_bonds_angstrom": {"Al93–O148": 2.48, "Al108–O135": 2.52}}, {"eV_higher": 1.05, "net_spin_moment_mu_B": 0, "new_bonds_angstrom": {"Al64–O137": 1.92, "Al82–Al90": 2.62, "O136–H212": 0.97, "O152–H211": 0.97}, "broken_bonds_angstrom": {"Al99–O137": 2.49}}, {"eV_higher": 2.23, "net_spin_moment_mu_B": 0, "new_bonds_angstrom": {"Al58–O141": 2.1, "Al60–O147": 2.16, "Al82–Al90": 2.68, "Al99–O135": 1.94, "O115–H211": 0.98, "O154–H212": 0.97}, "broken_bonds_angstrom": {"Al108–O135": 2.57}}, {"eV_higher": 2.61, "net_spin_moment_mu_B": 0, "new_bonds_angstrom": {"Al60–O147": 2.29, "Al64–O137": 1.96, "Al82–Al90": 2.64, "O124–H212": 0.99, "O136–H211": 0.97}, "broken_bonds_angstrom": {"Al99–O137": 2.55}}, {"eV_higher": 2.66, "net_spin_moment_mu_B": 0, "new_bonds_angstrom": {"Al82–Al90": 2.62, "O115–H212": 0.99, "O124–H211": 0.99}}]}, "charge 0": {"r²SCAN": [{"eV_higher": 0.64, "net_spin_moment_mu_B": 0, "new_bonds_angstrom": {"Al82–H211": 1.62, "Al90–H212": 1.62}}, {"eV_higher": 0.74, "net_spin_moment_mu_B": 0, "new_bonds_angstrom": {"Al82–H211": 1.85, "Al82–H212": 1.79, "Al88–H212": 1.73, "Al90–H211": 1.71}}, {"eV_higher": 1.09, "net_spin_moment_mu_B": 0, "new_bonds_angstrom": {"Al82–H211": 1.66, "Al85–H205": 1.83, "Al90–H205": 1.84, "Al90–H211": 1.91, "O146–H212": 0.96}, "broken_bonds_angstrom": {"O146–H205": 2.18}}]}}, "charges_tried_and_not_held_with_the_passivant": {"r²SCAN": {"+1": "a hole lay in the stack's own filled states, wholly or in part"}}, "run_times": ["r²SCAN relaxation in our DFT code, 44 runs (209 to 211 atoms): 71 to 1,957 s each on 16 vCPUs (AMD EPYC, AMD EPYC 9755, AMD EPYC 9R45, Intel Xeon, Intel Xeon 6975P-C).", "search of the defect's forms with the learned potential PET-MAD, 6 runs (209 to 211 atoms): 164 to 770 s each on 16 vCPUs (AMD EPYC, Intel Xeon).", "r²SCAN single point with a search for lower states in our DFT code, 6 runs (209 to 211 atoms): 210 to 369 s each on 16 vCPUs (AMD EPYC, Intel Xeon, Intel Xeon 6975P-C).", "r²SCAN rough single points on the proposed forms in our DFT code, 19 runs (209 to 211 atoms): 56 to 246 s each on 16 vCPUs (AMD EPYC, AMD EPYC 9755, Intel Xeon, Intel Xeon 6975P-C, Intel Xeon Platinum 8488C).", "relaxations with a learned potential, and not DFT, 15 runs (209 to 211 atoms): 5 to 29 s each on one shared H100.", "HSE06 relaxation in our DFT code, 8 runs (209 to 211 atoms): 351 to 911 s each on 16 vCPUs (AMD EPYC, Intel Xeon).", "HSE06 single point with a search for lower states in our DFT code (210 atoms): 40 s on one H200.", "HSE06 single point with a search for lower states in our DFT code, 5 runs (209 to 211 atoms): 1,162 to 3,158 s each on 16 vCPUs (AMD EPYC, Intel Xeon).", "r²SCAN relaxation in our DFT code, 30 runs (210 to 211 atoms): 13 to 26 s each on one H100.", "r²SCAN single point with a search for lower states in our DFT code, 5 runs (211 atoms): 17 to 28 s each on one H100.", "HSE06 relaxation in our DFT code, 6 runs (211 atoms): 12 to 21 s each on one H100.", "HSE06 single point with a search for lower states in our DFT code, 4 runs (211 atoms): 33 to 34 s each on one H100.", "HISS single point with a search for lower states in our DFT code, 3 runs (209 atoms): 1,714 to 2,744 s each on 16 vCPUs (AMD EPYC, Intel Xeon).", "HISS single point with a search for lower states in our DFT code (210 atoms): 93 s on one H200.", "TASK single point with a search for lower states in our DFT code, 4 runs (209 to 210 atoms): 248 to 455 s each on 16 vCPUs (AMD EPYC).", "HISS single point with a search for lower states in our DFT code, 3 runs (211 atoms): 55 to 59 s each on one H100.", "TASK single point with a search for lower states in our DFT code, 3 runs (211 atoms): 18 to 21 s each on one H100.", "r²SCAN displacements of hydrogen in our DFT code (211 atoms): 557 s on 16 vCPUs (Intel Xeon 6975P-C)."]}